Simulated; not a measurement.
{"formula": "CsSnCl3", "space_group": "Pm-3m", "property": "the gap in a hybrid whose share of exact exchange follows the crystal's screening", "method": {"name": "a dielectric-dependent hybrid, starting from the crystal as relaxed in r²SCAN+rVV10", "program": "dft", "run_in": "DD-r²SCANH with spin–orbit coupling", "in_general": "DD-r²SCANH is r²SCAN with a share 1/ε∞ of exact exchange at every range. Elements beyond Ni bring spin–orbit coupling, except beside some lanthanides. Zero-point motion, narrowing wide gaps by up to 1 eV, is omitted. Allowing for both, over 39 solids (Riemelmoser et al., 2026, Nat. Commun. 17, 8323) its mean error was 0.1 eV for gaps under 4.5 eV and 0.4 above. HSE06 rivals it only below 2 eV. The DFT code gives the permittivity and the levels, and our own scripts find the band edges among them.", "caveats": ["This hybrid has no fitted number, but its authors chose r²SCAN as its base by agreement with measured band gaps, and this crystal may have been among those compared."]}, "notes": ["That share is the inverse of the electronic permittivity, which by perturbation theory in r²SCAN is 5.17."], "values": {"band_gap_by_DD-r²SCANH_in_eV": 1.14, "excess_of_the_least_direct_gap_over_the_band_gap_by_DD-r²SCANH_in_eV": 0, "electronic_permittivity_by_r²SCAN": 5.17}, "structure": {"cell": {"a": 5.521}, "sites": [["Cs", "1a", 0, 0, 0], ["Sn", "1b", 0.5, 0.5, 0.5], ["Cl", "3c", 0, 0.5, 0.5]], "relaxed_in": "r²SCAN+rVV10", "starting_structure": "a calculated one from the Materials Project"}, "notes_on_the_results": {"notes": ["The DFT code calculated the crystal as relaxed in r²SCAN+rVV10, with no atom moved, in the dielectric-dependent hybrid DD-r²SCANH, which here is r²SCAN with 19.3% exact exchange at every range.", "Band gap in DD-r²SCANH, with spin–orbit coupling: 1.14 eV, direct, at R. Without the coupling the band gap is 1.53 eV."]}, "run_times": {"this_calculation": ["r²SCAN DFPT permittivity and Born charges with their ground state (5 atoms, 128 k-points, 432-point k-mesh for the density and further k-points of its own for the field's response): 54 s on 4 vCPUs (Intel Xeon Platinum 8488C).", "r²SCAN-based global hybrid single point (5 atoms, 5×5×5 k-mesh): 15 s on 16 vCPUs (AMD EPYC).", "r²SCAN-based global hybrid single point with band energies (5 atoms, 5×5×5 k-mesh, bands at 1 k-point): 18 s on 16 vCPUs (AMD EPYC).", "r²SCAN+SOC single point with band energies (5 atoms, 5×5×5 k-mesh, with a search for the band edges over many further k-points): 14 s on 4 vCPUs (Intel Xeon Platinum 8259CL).", "r²SCAN-based global hybrid+SOC single point with band energies (5 atoms, 5×5×5 k-mesh, bands at 1 k-point): 70 s on 16 vCPUs (AMD EPYC).", "Together these used 32 vCPU-minutes."]}}